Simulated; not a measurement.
{"film": "amorphous In₂O₃", "defect": "one added H", "method": "Plane-wave PAW DFT in VASP 6.6.1, with the potentials In_d, Ga_d_GW, Zn, O and H, at 450 eV, in a periodic amorphous cell of about 72 metal atoms, made self-consistent at the one k-point (¼, ¼, ¼). Each run begins with a rough one in PBEsol, which in a charged cell gives a BRMIX warning, as it starts from neutral atoms. Every run is a single point at a structure that r²SCAN relaxed in our DFT code, in a cell that a learned potential had quenched. A defect's structure is a minimum from a search about one site. It needn't be the lowest there, nor its charge the stable one. The cell has one defect for about 100 O, and a uniform background cancels any charge. Its O are matched to the perfect film's by the least movement, which also names any vacant site, and a distance from the defect is from the nearest of that site and its H. r²SCAN and LAK are meta-GGAs, and HSE06 is a screened hybrid. A shift is a core electron's binding energy, as XPS sees it, less its element's mean in the perfect cell. An initial-state shift has no hole, and is that of the depth of r²SCAN's 1s level, for the metals too. A shift with the hole comes from the cost in total energy of taking an electron from one atom's O 1s, In 3d, Ga 2p or Zn 2p shell and out of the cell, while the valence electrons relax, without spin, and the atoms and the other core electrons are held. That cost less the 1s level's depth is set against its mean over eight O, or two atoms of that metal, drawn at random from the perfect cell, and the difference is added to the initial-state shift. A defect's cell is aligned with the perfect one on the levels of the half of the atoms that lie furthest from the defect. The atoms described are any hydroxyl's O, the nearest metal to any H on metal and, where electrons are trapped, the nearby metal or pair of metals whose spheres gain most s electrons in r²SCAN. Beside an H, those must also match the metals that hold the electrons in our DFT code. If that leaves no O or no metal, the most changed one is added, which is that within 4 Å whose 1s level the defect moves most, up or down. In, Ga and Zn count as bonded to O within 2.65, 2.35 and 2.5 Å, and to H within 2.45, 2.2 and 2.25, and H to O within 1.3.", "film's_making": "The film is modelled by 7 cubic, periodic and stoichiometric cells of 180 atoms, with no surface and no hydrogen of their own. A learned potential cooled each from a melt, at 30 K/ps from 1,900 to 700 K, at no pressure. Most compositions were cooled more slowly, but those like this one then tend to crystallise. 5 more of this film's cells were dropped for beginning to crystallise. r²SCAN relaxed the cells to zero pressure, though a cube keeps a shear stress of about 1 GPa, and aged them: it put a vacancy (neutral, and +2) or a proton at each O, or a hydride beside each metal atom, relaxed, undid that and relaxed again, and kept any form that was over 0.04 eV lower with no O–O or metal–metal bond. A wider search can still find lower ones. A sputtered or ALD film isn't made so, and its structure may differ.", "known_errors": "An initial-state shift can have the wrong sign beside a defect: in our first 450 or so defects, r²SCAN's hole added 0.4 to 1.0 eV at a hydroxyl, and took 0.3 to 1.0 eV from a metal with trapped electrons, 0.2 ± 0.1 from a hydride's metal and 0.1 ± 0.2 from an O beside a vacancy. Beside a charged defect that was alone, with no free carriers, the shifts would be roughly 0.2 eV higher for each positive charge and lower for each negative one, which can be 100% of them, and that isn't added. The few drawn atoms leave the zero of the shifts with a hole unsure by about 0.04 eV, or 8% of a shift of 0.5 eV. In five defects' cells, a cutoff of 600 eV or four k-points moved r²SCAN's shifts by at most 0.01 eV, or 2% of their mean size. Between gases, such shifts were within about 5% of those of PySCF with all electrons, though each metal had only two or three gases. No larger cell was tried, and no second code has repeated a film.", "lab_check": "Against hydroxyls' measured O 1s shifts in eight crystalline hydroxides and oxyhydroxides, r²SCAN's were 14% (0.16 eV) off on average, mostly too small, which passes our bar of 25%. LAK's and HSE06's were 12% off. In amorphous InGaZnO₄, ZnGa₂O₄ and ZnAl₂O₄, seven separations of O 1s from a metal's line, less the same in that metal's own oxide, were 92% (0.23 eV) off in r²SCAN, which misses that bar, though the sources themselves scatter by 0.1 to 0.3 eV. The shifts of metal–metal bonds in GaSe and InSe had the right sign and were 33% too small, but are too few for a test. No shift at a vacancy or a hydride was checked.", "series": "XPS shifts: added H atoms in amorphous In₂O₃", "cell": {"name": "cell 6, site 78", "atoms_with_no_defect": "In72 O108", "side_Å": 13.45, "film's_density_g/cm³": 6.77}, "charge": "−1", "hydrogen_is": "H on metal", "atoms_within_4_Å_of_the_defect_or_described_below,_by_their_numbers_in_this_cell,_xyz_in_Å": "H 180: 0.00 0.00 0.00; In 65: -1.08 0.07 1.73; In 64: 1.79 -0.91 0.54; In 7: -1.11 1.78 -1.25; O 129: -2.28 1.13 0.33; O 144: 0.69 -0.89 2.39; O 164: 0.46 -2.63 0.33; O 78: 2.33 -0.48 -1.46; O 151: 0.28 2.78 0.17; In 71: -1.48 -2.36 -0.49; O 97: -0.51 0.55 -2.98; O 178: -2.22 -1.67 1.37; O 120: 2.88 0.96 0.84; In 58: 1.03 -0.83 -3.06; O 116: -0.10 -2.51 -2.23; O 106: -2.80 -1.16 -1.61; O 105: -1.29 1.94 2.69; In 53: 2.26 2.81 1.52; In 33: 3.27 1.68 -1.34", "about_this_form": ["This form came from a search for H on metal, which usually isn't the lowest at this charge: in r²SCAN a hydroxyl beside a metal–metal bond is often lower."], "atoms": [{"line": "O 1s of atom 105", "is": "the most changed O within 4 Å", "neighbours_(and_how_many_O_each_metal_has)": "In at 2.12 Å (4 O), In at 2.15 Å (6 O), In at 2.32 Å (6 O), In at 2.35 Å (6 O)", "from_the_defect_Å": 3.56, "in_the_perfect_film": "In at 2.09 Å (4 O), In at 2.23 Å (5 O), In at 2.26 Å (5 O), In at 2.32 Å (6 O)", "moved_from_there_Å": 0.18, "initial-state_shift_in_r²SCAN_eV": 0.1, "of_which_the_change_from_the_perfect_film_eV": -0.36, "shift_with_the_hole_eV": {"r²SCAN": 0.01, "LAK": 0.02, "HSE06": 0.01}}, {"line": "In 3d of atom 65", "is": "the nearest metal to an H on metal", "neighbours": "O at 2.11, 2.12, 2.12 and 2.13 Å; H at 2.05 Å; nearest metal In at 3.27 Å", "from_the_defect_Å": 2.05, "in_the_perfect_film": "O at 2.09, 2.09, 2.10 and 2.13 Å; nearest metal In at 3.28 Å", "moved_from_there_Å": 0.49, "initial-state_shift_in_r²SCAN_eV": 0.43, "of_which_the_change_from_the_perfect_film_eV": -0.17, "shift_with_the_hole_eV": {"r²SCAN": 0.3, "LAK": 0.28, "HSE06": 0.32}}], "other_atoms_within_4_Å": {"columns": "the atom (and its neighbours), its distance from the defect in Å, its initial-state shift in r²SCAN, and the change in that from the perfect film, in eV", "rows": ["In 64 (5 O and 1 H, was 5 O) 2.08 0.05 -0.20", "In 7 (5 O and 1 H, was 6 O) 2.44 0.15 0.13", "O 129 (In4) 2.56 -0.03 -0.25", "O 144 (In4, was In3) 2.64 0.17 0.13", "O 164 (In4) 2.69 0.30 -0.05", "O 78 (In4) 2.79 0.23 -0.04", "O 151 (In4) 2.80 -0.37 -0.12", "In 71 (5 O, was 6 O) 2.83 0.10 -0.03", "O 97 (In4) 3.07 0.15 0.15", "O 178 (In3, was In4) 3.10 -0.17 -0.24", "O 120 (In4) 3.15 0.49 0.01", "In 58 (5 O) 3.33 0.23 0.04", "O 116 (In4) 3.36 0.15 0.00", "O 106 (In4) 3.44 0.01 0.07", "In 53 (5 O) 3.91 0.41 0.06", "In 33 (6 O) 3.91 0.23 0.00"]}, "initial-state_shifts_in_r²SCAN_of_the_cell's_108_O": {"mean_change_from_the_perfect_film_of_the_11_within_4_Å_eV": -0.06, "greatest_eV": {"here": 0.76, "at_the_same_sites_in_the_perfect_film": 0.74}, "number_over_+0.8_eV": {"here": 0, "at_the_same_sites_in_the_perfect_film": 0}}, "rough_addition_to_the_shifts_beside_the_defect_if_it_were_alone,_with_no_background_or_free_carriers,_as_a_point_charge_in_the_film's_calculated_static_permittivity_eV": -0.16, "mean_seconds_for_one_hole_on_16_vCPUs,_with_the_last_two_starting_from_r²SCAN's_orbitals": {"the start in PBEsol": 256, "r²SCAN": 402, "LAK": 564, "HSE06": 2442}, "run_times": ["r²SCAN ground state, with core levels and field gradients, in VASP, 2 runs (180 to 181 atoms): 512 to 550 s each on 16 vCPUs (AMD EPYC, Intel Xeon).", "single points with a core hole in r²SCAN, then LAK, then HSE06, in VASP, 2 runs (181 atoms): 3,294 to 4,038 s each on 16 vCPUs (AMD EPYC).", "LAK ground state, with core levels and field gradients, in VASP (181 atoms): 830 s on 16 vCPUs (Intel Xeon).", "HSE06 ground state, with core levels and field gradients, in VASP (181 atoms): 3,811 s on 16 vCPUs (AMD EPYC)."]}